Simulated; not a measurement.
{"formula": "Bi2MgO4", "space_group": "C2/m", "property": "spin–orbit splittings at the band edges", "method": {"name": "r²SCAN with spin–orbit coupling", "program": "dft", "known_error": "In our tests on 11 semiconductors with no atom heavier than tellurium, r²SCAN's split-off energies were typically 5% under the measured ones (in Carrier and Wei, arXiv:cond-mat/0403409), while its gaps are usually too narrow, and its spin splittings have had only one test against measurement (Sakano et al., arXiv:1205.3005)."}, "notes": ["The bands, and so the gap, were made self-consistent with spin–orbit coupling, with no atom moved.", "The crystal has an inversion, which with time reversal keeps every level twofold, so no band's spins are split.", "Coordinates of k are in the reciprocal axes of the conventional cell."], "caution": "The crystal's structure or ground state is in some doubt; see the notes after the results.", "values": {"r²SCAN_gap_without_the_coupling_eV": 2.57, "r²SCAN_gap_with_the_coupling_eV": 2.49, "valence_top_at": "near k = (0.58, 0, −0.38)", "conduction_bottom_at": "zone-boundary point k = (1, 0, 0)", "valence_spin_splitting_meV": 0, "valence_spin_splitting_coefficient_α_eV_Å": 0, "conduction_spin_splitting_meV": 0, "conduction_spin_splitting_coefficient_α_eV_Å": 0}, "structure": {"cell": {"a": 10.306, "b": 3.365, "c": 6.701, "beta": 115.17}, "sites": [["Bi", "4i", 0.2051, 0, 0.2265], ["Mg", "2c", 0, 0, 0.5], ["O", "4i", 0.1679, 0, 0.8056], ["O", "4i", 0.3779, 0, 0.5502]], "relaxed_in": "r²SCAN", "starting_structure": "a calculated one from the Materials Project"}, "ground_state": {"method": "r²SCAN", "program": "dft", "energy_above_hull_meV_per_atom": 49, "magnetic_order": "none"}, "notes_on_the_results": {"notes": ["Without the coupling, neither edge is a threefold level that lies clear of the other bands, so no split-off energy is given.", "The remaining notes are on the crystal's structure and ground state.", "The crystal's relaxation began in space group C2/m with 14 atoms in the primitive cell, and ended within 0.03 Å of a smaller cell in that group.", "Another structure of this formula, one built by analogy with a form of MgSb₂O₄, in space group P4_2/mbc, lies 39 meV per atom below the crystal.", "Without spin–orbit coupling, a wide gap in r²SCAN of an oxide of Bi is typically within about 10% of the measured edge of absorption."]}, "run_times": {"this_property": ["r²SCAN+SOC single point with band energies (7 atoms, 108 k-points, with a search for the band edges over many further k-points): 6 s on 16 vCPUs (AMD EPYC)."]}}